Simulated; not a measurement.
{"formula": "CaGa2SnO6", "space_group": "R-3", "property": "band gap", "method": {"name": "HSE06, without phonons or spin–orbit coupling, but for the values that name the coupling", "program": "dft"}, "notes": ["HSE06's band edges were sought on its k-mesh, at points where the ground state's bands lie at or near their edges, and where its own levels pointed to a narrower gap. So a place that symmetry doesn't fix is usually taken from those bands, and is only rough.", "The change that spin–orbit coupling makes to the gap is from HSE06 made self-consistent with it.", "Coordinates of k are in the reciprocal axes of the conventional cell."], "structure": {"cell": {"a": 5.201, "c": 16.561}, "sites": [["Ca", "3a", 0, 0, 0], ["Ga", "6c", 0, 0, 0.1823], ["Sn", "3b", 0, 0, 0.5], ["O", "18f", 0.0028, 0.3192, 0.8967]], "relaxed_in": "r²SCAN", "starting_structure": "a calculated one from the Open Quantum Materials Database"}, "values": {"band_gap_eV": 4.97, "gap_type": "indirect", "valence_top_at": "near k = (0.22, 0.23, 0.09)", "conduction_bottom_at": "Γ", "least_direct_gap_eV": 5.16, "least_direct_gap_at": "Γ", "band_gap_with_spin_orbit_eV": 4.97, "least_direct_gap_with_spin_orbit_eV": 5.15}, "ground_state": {"method": "r²SCAN", "program": "dft", "energy_above_hull_meV_per_atom": 53, "band_gap_eV": 3.95, "band_gap_with_spin_orbit_eV": 3.95, "magnetic_order": "none"}, "notes_on_the_results": {"on_the_method": {"known_error": "In our tests on crystals other than halides to which it gave 4 to 6 eV, HSE06 missed 14 measured band gaps by 0.4 eV on average, nearly always too narrow, and 28 edges of absorption by as much, either way."}}, "run_times": {"this_property": ["HSE06 single point with band energies, 2 runs (10 atoms): 12 s (32 k-points, bands at 1 k-point) and 15 s (50 k-points, bands at 5 k-points) on 16 vCPUs (AMD EPYC).", "HSE06+SOC single point with band energies (10 atoms, 32 k-points, bands at 1 k-point): 59 s on 16 vCPUs (AMD EPYC).", "Together these used 23 vCPU-minutes."]}}